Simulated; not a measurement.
{"formula": "Sc3Zr2N4", "space_group": "R-3m", "property": "orbital make-up of the electronic states", "method": {"name": "r²SCAN, with Löwdin's projections of the states", "program": "our DFT code", "known_error": "In our tests on 61 crystals, our DFT code and VASP agreed within 0.05 eV on a centre and 1 point on a share nine times in ten, but another choice of orbitals often changes a share by 10 to 60% of itself, and typically moves a centre by 0.1 eV, or by 0.3 for an early metal's d and 0.7 for a metal's p."}, "notes": ["Our DFT code projects the states on free atoms' orbitals, made orthogonal by Löwdin's method, and our own script averages over energy, so counts and shares are approximate.", "A shell's centre is the mean energy of the middle 80% of its filled states, over all its element's atoms, and its marks are the means around their 10% and 90% points. Its count includes its share of the bonds, so a formally empty shell has one too.", "What a shell has below the lowest energy that is counted, as in the 2s bands of N, O and F, is left out, so its count can be short.", "Energies are from the Fermi level, and states are counted down to −12 eV. A shell may have gaps between its marks, so its centre is a mean and needn't be a level. Weight in a distant band can pull a mark far out, and the centre too.", "Densities of states are of both spins, and are converged to about 5%, except beside narrow peaks and in dips. Those at the Fermi level are averaged over about 0.1 eV, so beside a steep edge they take in its tail.", "The rest of the states lies in shells that aren't named, such as most elements' outer s, or in no orbital, as between the atoms. Most metals' empty p shells aren't projected on, so their neighbours' counts and shares take in part of that weight.", "The d shell of Sc is wide enough to take in part of the neighbours' states, so its weight in the filled states and at the Fermi level can be too high."], "values": {"filled_shells": {"Sc 3d": {"electrons_per_atom": 1.6, "centre_eV": -2.86, "lower_mark_eV": -5.5, "upper_mark_eV": -0.4}, "Zr 4d": {"electrons_per_atom": 2.4, "centre_eV": -3.98, "lower_mark_eV": -6.1, "upper_mark_eV": -0.5}, "N 2p": {"electrons_per_atom": 4.2, "centre_eV": -4.66, "lower_mark_eV": -6.0, "upper_mark_eV": -3.4}}, "states_at_the_fermi_level_per_eV_per_atom": 0.32, "mean_states_per_eV_per_atom_in_ranges_from_the_fermi_level": {"−1.5 to 0 eV": 0.28, "−0.3 to 0 eV": 0.3, "0 to 0.3 eV": 0.32, "0 to 1.5 eV": 0.42}, "shares_at_the_fermi_level_percent": {"Sc 3d": 53, "Zr 4d": 33, "N 2p": 9, "the rest": 5}, "states_at_the_fermi_level_per_eV_per_atom_of_its_element": {"Sc 3d": 0.51, "Zr 4d": 0.48, "N 2p": 0.067}}, "structure": {"cell": {"a": 3.218, "c": 39.658}, "sites": [["Sc", "3a", 0, 0, 0], ["Sc", "6c", 0, 0, 0.2033], ["Zr", "6c", 0, 0, 0.3998], ["N", "6c", 0, 0, 0.1001], ["N", "6c", 0, 0, 0.3007]], "relaxed_in": "r²SCAN", "starting_structure": "a calculated one, made by putting other elements into a structure from the Materials Project or the Crystallography Open Database and relaxing it with the learned potential PET-OMat"}, "ground_state": {"method": "r²SCAN", "program": "our DFT code", "energy_above_hull_meV_per_atom": 61, "magnetic_order": "none"}, "notes_on_the_results": {"notes": ["Within 1.5 eV of the Fermi level the density of states, per eV and atom and averaged over about 0.1 eV, is highest (0.63) at +0.55 eV. It stays above half of that from +0.33 to +0.83 eV. Within 1.5 eV of the Fermi level it is lowest (0.13) at −1.45 eV."]}, "run_times": {"this_property": ["Our DFT code, r²SCAN single point with density of states (9 atoms, 13×13×13 k-mesh, 24×24×24 k-mesh for the density of states): 45 s on 16 vCPUs (AMD EPYC)."]}}